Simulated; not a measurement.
{"formula": "CsAuI3", "space_group": "I4/mmm", "property": "relaxed structure and ground state", "method": {"name": "HSEsol", "program": "dft", "in_general": "The crystal is relaxed with density functional theory in a plane-wave PAW code, using HSEsol, a hybrid of PBEsol with a quarter of exact exchange at short range, with spin. DFT starts from a learned potential's guess (PET-MAD or PET-OMat) where that lies near the starting structure, and from the starting structure too where the guess goes far. A few collinear magnetic orders are tried wherever a moment survives, and the relaxation keeps the starting symmetry unless such an order lowers it. All this is at 0 K, for perfectly ordered crystals, without zero-point energy, spin–orbit coupling, a Hubbard U or long-range dispersion forces. Here r²SCAN relaxes each crystal first and searches its magnetic orders. HSEsol then relaxes it again on a coarser k-mesh, and its energy is corrected to the usual mesh by the change that r²SCAN shows between the two. In HSE06, where we tested it, that leaves an error of about 2 meV per atom in an insulator, and up to 20 in a metal. Where both functionals give a crystal no moments and a gap of over 0.15 eV, and r²SCAN shows that the coarser mesh displaces its structure, that is corrected in the same way.", "caveats": ["Spin–orbit coupling, which is left out, may narrow this gap. In our tests on 207 iodides, pooled over methods from PBE and r²SCAN to hybrids and G₀W₀, it took 0.2 eV off the gap in the median, and up to 0.5.", "HSEsol keeps HSE06's screening length, which HSE06's authors chose partly by its agreement with 13 solids' measured band gaps, and this crystal may have been among them."]}, "structure": {"cell": {"a": 8.212, "c": 12.066}, "sites": [["Cs", "4d", 0, 0.5, 0.25], ["Au", "2a", 0, 0, 0], ["Au", "2b", 0, 0, 0.5], ["I", "4e", 0, 0, 0.2142], ["I", "8h", 0.2723, 0.2723, 0]], "relaxed_in": "HSEsol", "starting_structure": "a measured one from the Crystallography Open Database", "before_relaxation": {"space_group": "I4/mmm", "cell": {"a": 8.284, "c": 12.092}, "sites": [["Cs", "4d", 0, 0.5, 0.25], ["Au", "2a", 0, 0, 0], ["Au", "2b", 0, 0, 0.5], ["I", "4e", 0, 0, 0.2139], ["I", "8h", 0.2742, 0.2742, 0]]}}, "values": {"volume_Å3_per_atom": 40.68, "density_g_per_cm3": 5.8, "formation_energy_eV_per_atom": -0.791, "band_gap_eV": 1.06, "least_direct_gap_eV": 1.08, "magnetic_order": "none"}, "measured": ["Measured at 297 K: a = 8.284 Å and c = 12.092 Å (Matsushita et al., Acta Crystallographica C, 1997; COD 2006239). The relaxed volume is 1.9% smaller. In the measured cell, the relaxed fractional coordinates put every atom within 0.03 Å of its measured place."], "notes_on_the_results": {"notes": ["Relaxed CsAuI₃: space group I4/mmm, 10 atoms in the primitive cell, 40.68 Å³ per atom, 5.80 g/cm³", "Neighbours: Cs has 12 I (4 at 4.13 and 8 at 4.19 Å) [CsI₁₂ cuboctahedron]. Au1 has 6 I (2 at 2.58 and 4 at 3.16 Å, the nearest two 180° apart). Au2 has 6 I (4 at 2.64 and 2 at 3.45 Å) [AuI₄ square]. I1 has 2 Au at 2.58 and 3.45 Å (180° apart) and 4 Cs at 4.13 Å. I2 has 2 Au at 2.64 and 3.16 Å (180° apart) and 4 Cs at 4.19 Å.", "Formation energy: −0.791 eV per atom, from bcc Cs (space group Im-3m), fcc Au (space group Fm-3m) and solid I₂ (space group Cmce).", "Magnetism: no moments.", "r²SCAN had relaxed the crystal to 42.80 Å³ per atom.", "Band gap (HSEsol): 1.06 eV, indirect, from a point near k = (0.43, 0, 0.05) to a point near k = (0.5, 0, 0). At their nearest, the two edges' k-points lie 0.06 Å⁻¹ apart. The least direct gap is 1.08 eV, at a point near k = (0.46, 0, 0.08). Spin–orbit coupling, which is left out, may narrow this gap. In our tests on 207 iodides, pooled over methods from PBE and r²SCAN to hybrids and G₀W₀, it took 0.2 eV off the gap in the median, and up to 0.5. On this structure r²SCAN's gap is 0.79 eV, and its least direct gap is 0.81 eV. Here k is in the reciprocal axes of the conventional cell."]}, "run_times": {"this_calculation": ["r²SCAN single point, 3 runs (10 atoms): from 10 s (3×3×3 k-mesh, spin-polarised) to 27 s (128 k-points) on 4 vCPUs (Intel Xeon), summing to 51 s.", "r²SCAN relaxation, 2 runs (10 atoms): 12 s (3×3×3 k-mesh, 6 steps) and 18 s (5×5×5 k-mesh, 2 steps) on 4 vCPUs.", "HSEsol relaxation (10 atoms, 3×3×3 k-mesh, 6 steps): 2.8 min on 16 vCPUs (AMD EPYC).", "r²SCAN single point with band energies, 3 runs (10 atoms, 75 k-points): from 14 s (bands at 19 k-points) to 19 s (bands at 60 k-points) on 4 vCPUs (Intel Xeon), summing to 51 s.", "HSEsol single point with band energies (10 atoms, 75 k-points, bands at 3 k-points): 1.8 min on 16 vCPUs (AMD EPYC).", "Together these used 82 vCPU-minutes."]}}